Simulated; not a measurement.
{"formula": "Ba2Fe6O11", "space_group": "Pnnm", "property": "refractive index and optical absorption", "method": {"name": "r²SCAN+U by independent particles, moved to HSE06's gap, without excitons, local fields, phonons or spin–orbit coupling", "program": "dft", "known_error": "We have no test on magnets, and in our tests on 54 other crystals with direct gaps over 1.2 eV, it missed the refractive index measured below the gap by 3% on average."}, "notes": ["In a magnet one shift for all transitions is crude, and those within an ion's own shell, which colour many such crystals, are missing. Its magnetic order, with its orbitals, has less symmetry than the given structure, and so adds to any difference between polarisations. Domains, or warmth, would average that part out.", "The onsets share the error of HSE06's gap. In our tests on 44 magnetic insulators of 3d metals, HSE06 missed the measured gap, mostly an edge of absorption, by 0.7 eV on average, and was usually too wide.", "Coordinates of k are in the reciprocal axes of the conventional cell.", "The remaining notes are on the crystal's structure and ground state.", "In our tests on oxides, the gap in r²SCAN with a U missed measured ones by 0.5 eV on average, and was about as often too wide as too narrow.", "r²SCAN+U can choose the wrong magnetic order, or give one to a crystal that really has none."], "caution": "The crystal's structure or ground state is in some doubt; see the notes after the results.", "structure": {"cell": {"a": 5.193, "b": 23.08, "c": 8.928}, "sites": [["Ba", "4g", 0.0318, 0.1541, 0], ["Ba", "4g", 0.3891, 0.6402, 0], ["Fe", "2a", 0, 0, 0], ["Fe", "2c", 0, 0.5, 0], ["Fe", "4e", 0, 0, 0.3317], ["Fe", "8h", 0.0082, 0.4265, 0.3222], ["Fe", "8h", 0.1145, 0.2858, 0.2062], ["O", "4g", 0.0621, 0.2962, 0], ["O", "4g", 0.3232, 0.0546, 0], ["O", "4g", 0.33, 0.455, 0], ["O", "8h", 0.0115, 0.6537, 0.3202], ["O", "8h", 0.0291, 0.7856, 0.2621], ["O", "8h", 0.1457, 0.9496, 0.1632], ["O", "8h", 0.1797, 0.5487, 0.1579]], "relaxed_in": "r²SCAN+U (U = 2.5 eV on Fe)", "starting_structure": "a calculated one from the Materials Project"}, "values": {"refractive_index_at_long_wavelengths": 2.04, "electronic_permittivity": 4.14, "refractive_index_at_589_nm": 2.11, "refractive_index_at_589_nm_by_polarisation": {"along a": 2.11, "along b": 2.1, "along c": 2.12}, "birefringence_at_long_wavelengths": 0.014, "birefringence_at_589_nm": 0.021, "abbe_number": 17, "onset_of_direct_absorption_at_1_per_μm_eV": 3.48, "onset_above_band_gap_eV": 0.29, "onset_of_direct_absorption_at_10_per_μm_eV": 4.07, "direct_absorption_at_589_nm_per_μm": 0, "efficiency_of_an_ideal_solar_cell_0.5_μm_thick_by_direct_absorption_percent": 1.9}, "ground_state": {"method": "r²SCAN+U", "program": "dft", "energy_above_hull_meV_per_atom": 10, "magnetic_order": "antiferromagnetic"}, "notes_on_the_results": {"notes": ["Every transition is moved up by 1.00 eV, which makes the least direct gap 3.20 eV, as in HSE06. That is also its band gap, to within 0.02 eV.", "The transition across r²SCAN+U's least direct gap, at the zone-boundary point k = (0.5, 0, 0.5), is weak: its Kane energy 2|p|²/m is 0.02 eV, as a mean over polarisations (0.06 along a, 0.00 along b and 0.00 along c). The first transition at that point whose mean Kane energy is 1 eV or more lies 1.46 eV higher.", "Some polarisation reaches 1 per μm at 3.22 eV, and at 3.65 eV all of them do, a spread of 0.43 eV. By axis, it is first reached at 3.22 eV along a, 3.65 eV along b and 3.29 eV along c. In between, the strongest absorption falls back to 0.97 per μm, at 3.32 eV.", "Up to 10 eV, the mean ε₂, smoothed by 0.1 eV, has a peak of 5.2 at 5.3 eV.", "Sunlight (AM1.5G) offers 1.1 mA/cm² above the band gap of 3.19 eV, of which a film 500 nm thick on a mirror, with no reflection at its front, absorbs 0.7. With only the radiative loss of a perfect absorber with that gap, a film's efficiency would be 1.9%.", "The remaining notes are on the crystal's structure and ground state.", "A non-collinear magnetic order, of which none was calculated, is likely to be lower.", "In its magnetic order, a distortion shifts atoms by up to 0.03 Å, which is averaged out in the structure that is given."]}, "run_times": {"this_property": ["HSE06 single point with band energies (76 atoms, 6 k-points, bands at 2 k-points, spin-polarised): 2.7 min on 32 vCPUs (AMD EPYC).", "r²SCAN+U single point with independent-particle optics (76 atoms, 48 k-points, 24-point k-mesh for the optics, 751 bands, k·p interpolation between the k-points, spin-polarised): 14 min on 16 vCPUs (AMD EPYC).", "r²SCAN+U single point with independent-particle optics (76 atoms, 48 k-points, 1 k-point for the optics, 267 empty bands, spin-polarised): 26 min on 16 vCPUs (AMD EPYC).", "Together these used 12 vCPU-hours."]}}